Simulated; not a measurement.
{"formula": "La2O", "space_group": "P4/mmm", "property": "relaxed structure and formation energy", "method": {"name": "r²SCAN", "program": "dft", "known_error": "On oxides and halides in our tests, it missed measured formation enthalpies by 0.07 eV per atom and volumes by 1% on average. Its competing phases and elements may have used one too. Put on one zero, their energies agreed within 0.13 meV per atom in nine of ten, but about one magnetic run in fifty ended in another state."}, "notes": ["A learned potential took the relaxation's first steps, and DFT finished it. No distortion of lower symmetry was looked for, except any that an order of spins or orbitals brings, so the crystal may be unstable against one.", "The hull is built from a list of measured and predicted phases of these elements, in the same method. Most of those were relaxed by a learned potential and then loosely by DFT, which in a few left the potential's cell as it was.", "The states at the Fermi level are averaged over about 0.1 eV.", "A label such as La1 counts that element's sites, in the structure's order.", "The formation energy is relative to double hcp La and O₂ molecules.", "Our list of phases has no other structure of this formula, so none was compared."], "structure": {"cell": {"a": 3.674, "c": 5.127}, "sites": [["La", "1a", 0, 0, 0], ["La", "1d", 0.5, 0.5, 0.5], ["O", "1b", 0, 0, 0.5]], "relaxed_in": "r²SCAN", "before_relaxation": {"source": "a calculated one from the Alexandria database", "space_group": "P4/mmm", "cell": {"a": 3.687, "c": 5.109}, "sites": [["La", "1a", 0, 0, 0], ["La", "1d", 0.5, 0.5, 0.5], ["O", "1b", 0, 0, 0.5]]}}, "values": {"formation_energy_eV_per_atom": -2.006, "energy_above_hull_meV_per_atom": 40, "cohesive_energy_eV_per_atom": 5.57, "band_gap_eV": 0.0, "states_at_fermi_level_per_eV_per_atom": 0.99, "unenhanced_sommerfeld_coefficient_mJ_per_K2_per_mol_of_atoms": 2.34, "density_g_per_cm3": 7.05, "volume_Å3_per_atom": 23.08, "magnetic_order": "none", "dimensions_of_bonding": 3, "is_polar": false, "nearest_neighbours_Å": {"La–O": 2.56}, "neighbours": {"La1": "2 O at 2.56 Å (180° apart) and 12 La (8 at 3.65 and 4 at 3.67 Å)", "La2": "4 O at 2.60 Å and 12 La (8 at 3.65 and 4 at 3.67 Å)", "O": "6 La (2 at 2.56 and 4 at 2.60 Å) [OLa₆ octahedron]"}, "lowest_mixture_of_other_formulas": [{"formula": "La2O3", "space_group": "P-3m1", "share_of_atoms": 0.556, "formation_energy_eV_per_atom": -3.683, "structure_is_from": "the Materials Project"}, {"formula": "La", "share_of_atoms": 0.444}], "energy_above_that_mixture_meV_per_atom": 40}, "notes_on_the_results": {"notes": ["Through its 2 O, La1 shares corners with 10 La (La–O–La 90 to 180°). Through its 4 O, La2 shares edges with 4 La, and corners with 12 La (La–O–La 90 to 180°).", "No lower state came from starting with parallel or opposed spins."]}, "run_times": {"relaxation_and_ground_state": ["The learned potential PET-MAD, first guess at the structure, which DFT may not use (3 atoms): 8 s on 4 vCPUs (Intel Xeon).", "r²SCAN single point, 17 runs: from 5 s (3 atoms, 512 k-points, light settings) to 25 s (6 atoms, 256 k-points, spin-polarised, light settings) on 4 vCPUs (AMD EPYC), summing to 3.3 min.", "r²SCAN relaxation (3 atoms, 490 k-points, 4 steps): 8 s on 4 vCPUs (AMD EPYC).", "r²SCAN relaxation (3 atoms, 2,916 k-points, 5 steps): 8 s on 16 vCPUs (AMD EPYC).", "r²SCAN single point with band energies (3 atoms, 640 k-points, bands at 288 k-points): 11 s on 4 vCPUs (AMD EPYC).", "Together these used 17 vCPU-minutes."]}}